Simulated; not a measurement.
{"formula": "BaAg6Zn6", "space_group": "Immm", "property": "optical response and colour of a metal", "method": {"name": "r²SCAN", "program": "dft", "known_error": "In our tests on 21 metals, its reflectance near 633 nm missed the measured one by 4 percentage points in the median, but by 19 to 28 in copper, TiN and AuAl₂, and in an earlier test by 38 in VN."}, "notes": ["The spectrum is that of independent particles, without local fields or spin–orbit coupling. The free electrons' damping isn't calculated, but taken as 0.1 eV. The transitions between bands are smeared by 0.1 eV, and their lifetimes, which would smooth peaks and dips, are left out.", "A reflectance is a flat surface's at normal incidence, and the colour is that of its mirror reflection in daylight. They and ε are means over polarisations. The film is free-standing and has that mean ε, and the sunlight is AM1.5G. The sphere is far smaller than the wavelength, and a value for a range is a mean over photon energy.", "r²SCAN puts the filled d bands of Ag too high, so any transitions from them begin too low, in a true metal by some tenths of an eV.", "The lowest plasmon is taken as the first energy at which ε₁ rises through zero with an ε₂ under 2, or under 5 if that zero is sharp. The strongest peak of energy loss can lie far higher. Over 8 eV ε₁ often grazes zero, so the plasmon can be many eV wide, and another zero could have counted. Its energy hasn't been tested against measurement."], "structure": {"cell": {"a": 5.163, "b": 9.453, "c": 9.553}, "sites": [["Ba", "2a", 0, 0, 0], ["Ag", "4g", 0, 0.3535, 0], ["Ag", "4h", 0, 0.2761, 0.5], ["Ag", "4i", 0, 0, 0.3505], ["Zn", "4j", 0.5, 0, 0.2408], ["Zn", "8k", 0.25, 0.25, 0.25]], "relaxed_in": "r²SCAN", "starting_structure": "a calculated one from the Alexandria database"}, "values": {"unscreened_plasma_energy_of_free_electrons_eV": 5.66, "least_unscreened_plasma_energy_over_polarisations_eV": 5.46, "polarisation_of_plasmon_and_onset": "none, as they are those of the mean ε", "lowest_plasmon_eV": 9.02, "interband_onset_eV": null, "reflectance_percent": {"450 nm": 67, "550 nm": 73, "633 nm": 76, "650 nm": 76}, "permittivity_at_633_nm": {"ε1": -17, "ε2": 15}, "interband_ε2": {"0.5 eV": 103, "0.75 eV": 64, "1 eV": 48, "1.25 eV": 35, "1.5 eV": 21, "2 eV": 14, "3 eV": 6.9, "5 eV": 4.5}, "plasmonic_quality_−ε1/ε2_at_633_nm": 1.2, "colour_CIELAB": {"L*": 89, "a*": 0, "b*": 5, "C*": 5}, "sunlight_absorbed_by_an_opaque_piece_percent": 24, "daylight_through_a_10_nm_film_percent": 29, "width_of_hyperbolic_range_eV": 0.0, "absorption_of_a_small_sphere_in_water_um2_per_um3": {"400 to 700 nm": 19, "700 to 1350 nm": 2.8}, "mean_interband_ε2_from_800_to_2500_nm": 50}, "ground_state": {"method": "r²SCAN", "program": "dft", "energy_above_hull_meV_per_atom": 46, "magnetic_order": "none"}, "notes_on_the_results": {"notes": ["The free electrons' plasma energy is 5.66 eV (5.6 along a, 6.0 along b and 5.5 along c). With the transitions between bands, the lowest plasmon lies at 9.02 eV, where the mean ε₁ rises through zero and ε₂, with the free electrons' part, is 1.6.", "The mean ε₂ of the transitions between bands is already over 1 at 0.3 eV, the lowest energy that is looked at, so no onset is given. A clear window, in which it stays under 1 just above the plasmon, is looked for only where the plasmon lies under 5 eV.", "At 633 nm, depending on the polarisation, it reflects 73% along a, 82% along b and 73% along c, a contrast of 9 points.", "The absorption of a small sphere of it in water has no strong, clear peak between 0.5 and 5 eV, but rises to 110 μm² per μm³ by 5 eV. The sphere's plasmon needs ε₁ near −3.5 and a small ε₂.", "From 7.82 eV to 7.97 eV, ε₁ is negative for one polarisation and positive for another. But to count as hyperbolic it has to be larger in size than ε₂ in both, and no such range is 0.05 eV wide. Within that stretch it comes nearest at 7.92 eV, where ε is −0.06 + 1.9i along a, 0.02 + 2.2i along b and −0.28 + 2.2i along c."]}, "run_times": {"this_property": ["r²SCAN single point with independent-particle optics (13 atoms, 288 k-points, 144-point k-mesh for the optics, 174 bands, k·p interpolation between the k-points): 4.3 min on 4 vCPUs (Intel Xeon)."]}}